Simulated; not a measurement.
{"formula": "Ag2Au3", "space_group": "P4/m", "property": "relaxed structure and formation energy", "method": {"name": "r²SCAN", "program": "dft", "known_error": "On alloys and other crystals with few anions or none in our tests, it missed measured formation enthalpies by 0.05 eV per atom and volumes by 1.5% on average. Its competing phases and elements may have used any of our builds. Put on one zero, their energies agreed within 0.13 meV per atom in nine of ten, but about one magnetic run in fifty ended in another state."}, "notes": ["A learned potential took the relaxation's first steps, and DFT finished it. No distortion of lower symmetry was looked for, except any that an order of spins or orbitals brings, so the crystal may be unstable against one.", "The values with spin–orbit coupling rest on a further run, with no atom moved. All the others leave it out.", "The hull is built from a list of measured and predicted phases of these elements, in the same method. Most of those were relaxed by a learned potential and then loosely by DFT, which in a few left the potential's cell as it was.", "In our tests the cohesive energies of 22 transition metals missed by 0.4 eV per atom on average, and a compound carries its elements' errors in proportion.", "The states at the Fermi level are averaged over about 0.1 eV.", "A label such as Au1 counts that element's sites, in the structure's order.", "The formation energy is relative to fcc Ag and fcc Au.", "Our list of phases has no other structure of this formula, so none was compared."], "structure": {"cell": {"a": 6.458, "c": 4.169}, "sites": [["Ag", "4j", 0.2002, 0.4002, 0], ["Au", "1a", 0, 0, 0], ["Au", "1d", 0.5, 0.5, 0.5], ["Au", "4k", 0.1006, 0.699, 0.5]], "relaxed_in": "r²SCAN", "before_relaxation": {"source": "a calculated one from the Alexandria database", "space_group": "P4/m", "cell": {"a": 6.515, "c": 4.225}, "sites": [["Ag", "4j", 0.1999, 0.4005, 0], ["Au", "1a", 0, 0, 0], ["Au", "1d", 0.5, 0.5, 0.5], ["Au", "4k", 0.1009, 0.6995, 0.5]]}}, "values": {"formation_energy_eV_per_atom": -0.071, "energy_above_hull_meV_per_atom": 0, "cohesive_energy_eV_per_atom": 3.27, "band_gap_eV": 0.0, "states_at_fermi_level_per_eV_per_atom": 0.25, "unenhanced_sommerfeld_coefficient_mJ_per_K2_per_mol_of_atoms": 0.6, "density_g_per_cm3": 15.41, "volume_Å3_per_atom": 17.39, "magnetic_order": "none", "formation_energy_with_spin_orbit_eV_per_atom": -0.069, "band_gap_with_spin_orbit_eV": 0.0, "states_at_fermi_level_with_spin_orbit_per_eV_per_atom": 0.26, "dimensions_of_bonding": 3, "is_polar": false, "nearest_neighbours_Å": {"Au–Au": 2.88, "Ag–Ag": 2.89, "Ag–Au": 2.89}, "neighbours": {"Ag": "3 Ag at 2.89 Å and 9 Au (1 at 2.89, 2 at 2.91 and 6 at 2.92 Å) [cuboctahedron]", "Au1": "4 Ag at 2.89 Å and 8 Au at 2.92 Å [cuboctahedron]", "Au2": "4 Au at 2.88 Å and 8 Ag at 2.92 Å [cuboctahedron]", "Au3": "6 Au (2 at 2.88, 2 at 2.90 and 2 at 2.92 Å) and 6 Ag (2 at 2.91 and 4 at 2.92 Å) [cuboctahedron]"}, "lowest_mixture_of_other_formulas": [{"formula": "AgAu", "space_group": "P4/mmm", "share_of_atoms": 0.6, "formation_energy_eV_per_atom": -0.079, "structure_is_by_analogy": true}, {"formula": "AgAu3", "space_group": "Pm-3m", "share_of_atoms": 0.4, "formation_energy_eV_per_atom": -0.06, "structure_is_from": "the Materials Project"}], "energy_above_that_mixture_meV_per_atom": 0}, "notes_on_the_results": {"notes": ["The relaxed crystal is itself among the listed phases, one from OQMD.", "No lower state came from starting with parallel spins."]}, "run_times": {"relaxation_and_ground_state": ["The learned potential PET-MAD, first guess at the structure, which DFT may not use (10 atoms): 9 s on 4 vCPUs (Intel Xeon).", "r²SCAN single point, 5 runs (10 atoms): from 6 s (48 k-points, spin-polarised) to 46 s (504 k-points) on 4 vCPUs, summing to 75 s.", "r²SCAN relaxation, 2 runs (10 atoms): 39 s (192 k-points, 6 steps) and 46 s (504 k-points, 5 steps) on 4 vCPUs (Intel Xeon).", "r²SCAN single point with band energies (10 atoms, 250 k-points, bands at 176 k-points): 60 s on 4 vCPUs (Intel Xeon Platinum 8124M).", "r²SCAN single point with density of states (10 atoms, 128 k-points, 1,024-point k-mesh for the density of states): 33 s on 4 vCPUs (Intel Xeon 6975P-C).", "r²SCAN+SOC single point with density of states (10 atoms, 128 k-points, 1,024-point k-mesh for the density of states): 61 s on 4 vCPUs (Intel Xeon 6975P-C).", "Together these used 22 vCPU-minutes."]}}